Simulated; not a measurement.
{"property": "formation energy and charge levels of a defect in a 2D semiconductor or insulator", "host": "monolayer MoSSe (Janus 2H)", "formula": "MoSSe", "defect": "an adatom of Cu on the Se face", "symbol": "Cu_ad", "series": ["Adatoms on the Se face, in monolayer MoSSe, with what is put in changing", "Monolayers with Cu as an adatom, with the host changing"], "method": "Plane-wave PAW DFT in our DFT code, on a free-standing monolayer that repeats only in its plane, with no symmetry and no vibrations. r²SCAN+rVV10 made 80 rough relaxations in a cell of 48 sites at one k-point, from different sites, remade bonds, random moves and net spins, and from the lowest neutral shapes among 120 relaxations in a learned potential. The search had no starts from the learned potential PET-MAD. In 3,051 other cases its starts gave a neutral form over 0.1 eV (4% of a typical gap) below the other first starts' in 1.0%, and such a form of another defect in 2.4%. That test covered only neutral states. r²SCAN+rVV10 relaxed the lowest few at each charge in the main cell of 108 sites at Γ, and HSE06, which has no dispersion here, relaxed the lowest few of those, and each charge's shape at the next. r²SCAN+rVV10 also tried HSE06's lowest. rev-vdW-DF2 relaxed only r²SCAN+rVV10's lowest, or failing that HSE06's. Each of these three functionals has its own lattice, which is held. Forces were brought under 0.025 eV/Å. The charges from −2 to +2 were tried. The screened hybrid is a single point on HSE06's structure. It is r²SCAN with a share of exact exchange that follows the sheet's calculated screening, from 6% at short range to 100% at long range. Spin–orbit coupling is only in the values that name it, which are single points with any moment along the normal. Each listed charge's lowest state in the main cell was tested by our DFT code's search for lower electronic states. A charged cell is corrected to a lone defect by our own form of the dielectric-slab correction (after Komsa and others, Phys. Rev. X 4, 031044), with r²SCAN+rVV10's static polarisabilities and the far atoms' potentials.", "lab_check_and_known_error": "This kind missed its lab check for levels, sites and ionisation energies, and passed it for the type of doping. The levels were measured by tunnelling in Mo and W dichalcogenides on substrates, while these sheets are free, and are themselves uncertain by 0.1 to 0.35 eV. With spin–orbit shifts added, HSE06's one-electron levels missed 21 measured depths by 0.30 eV on average (14% of the gap, against a mark of 10%), mostly by being shallower, and ordered 87% of clearly different pairs rightly. Its charge transition levels missed 12 by 0.29 eV (15%), the screened hybrid's by 0.27 (14%), and both ordered only 55% rightly. HSE06 had the measured type of doping in 24 of 26 cases, and the site, shape or spin in 10 of 14, some of them measured on thicker crystals, and two hosts' ionisation energies missed by 3% on average. Before doubtful measurements were set aside those were 25 of 29, 10 of 15 and, for three hosts, 6%. No formation energy was checked against a measurement. In r²SCAN+rVV10, and mostly in Mo and W dichalcogenides, a cell about twice as large moved formation energies and levels by 0.02 eV on average (under 1% of the mean energy or gap), though a shallow carrier's can move by 0.2. In that functional VASP repeated 49 formation energies to 0.02 eV on average (0.7% of their mean size), and 99 levels to under 0.01 eV (0.3% of the gap). In 59 cases from across this kind, a search with three times the starts found an HSE06 state that was over 0.1 eV lower (4% of a typical gap) at 10 of 195 charges, by up to 0.85 eV, though at none in a Mo or W dichalcogenide.", "definitions": "A defect counts as named while its guests stay near their sites and no other atom leaves its own by most of a bond. Other defects of the same atoms, such as swaps, weren't searched in full. Charge transition levels are thermodynamic, between the lowest shapes and spins found at each charge, and include the weakly screened energy of charging a sheet in vacuum. Of the band gaps, only the screened hybrid's and G₀W₀'s have that energy too, so a level just beyond another method's edge (a negative depth) can be inside a free sheet's gap. The screened hybrid's depths can be a few tenths of an eV too large, as its gap is mostly wider than G₀W₀'s and lacks spin–orbit coupling. A substrate or a dielectric would narrow the gap, and make donors and acceptors shallower. A carrier spreads over the cell if its mean weight on the outer half of the atoms is over 60% of that on all. A charge that is only such a carrier isn't counted, and a method that doesn't hold a charge has no value for its levels. A defect that is positive at mid-gap acts as a donor, and one that is negative as an acceptor, while a neutral one may still be a deep trap. There two charges are given where a level lies within 0.1 eV, and a neutral defect's spread carrier counts as given up. The screening length is 2π times the in-plane polarisability. One-electron levels are Kohn–Sham eigenvalues above that method's valence band, aligned by the far atoms with no charge correction. They're among the ten bands on either side of the last filled one, less those that spread over the cell. Without spin or spin–orbit coupling each holds two electrons. HSE06's solid reservoirs have r²SCAN+rVV10's cells, which are scaled to its own minimum unless they hold layers, chains or molecules. In a limit that is rich in one of the host's elements, the monolayer sets the other's, and no further compound is considered. A method in which the monolayer is unstable against its elements has no such limits. Heights count from the bent sheet, and nearest atoms are in Å from the defect's middle, with z along the normal. Moments are Hirshfeld's. A small v is a vacancy.", "notes": ["At the charge +2, r²SCAN+rVV10 didn't hold a further hole at the defect.", "At the charge -2, r²SCAN+rVV10 didn't hold a further electron at the defect.", "In the screened hybrid the charge -1 is stable over less than 0.15 eV, which is within the method's error."], "host_values": {"vacuum": "Energies count from the mean of the two faces' vacuum levels. In HSE06 that of the S face, at positive z, lies 0.78 eV above the Se face's.", "lattice_constants_Å": {"HSE06": [3.215], "r²SCAN+rVV10": [3.237], "rev-vdW-DF2": [3.236]}, "bonds_in_HSE06_Å": {"Mo–S": [2.4], "Mo–Se": [2.5]}, "band_gap_eV": {"HSE06": 2.1, "screened hybrid": 2.59, "r²SCAN+rVV10": 1.67, "rev-vdW-DF2": 1.61, "r²SCAN+rVV10 with spin–orbit coupling": 1.6, "G₀W₀ from r²SCAN, on HSE06's structure": 2.33}, "valence_band_from_the_vacuum_eV": {"HSE06": -6.07, "screened hybrid": -6.33, "r²SCAN+rVV10": -5.88, "rev-vdW-DF2": -5.86, "r²SCAN+rVV10 with spin–orbit coupling": -5.82}, "static_screening_length_in_r²SCAN+rVV10_Å": 46.3, "formation_energy_eV_per_formula_unit": {"HSE06": -2.58, "r²SCAN+rVV10": -2.38, "rev-vdW-DF2": -2.23}}, "formation_energy_when_neutral_eV": {"from fcc Cu": {"HSE06": 2.35, "r²SCAN+rVV10": 2.62, "rev-vdW-DF2": 2.43}}, "energy_released_as_the_free_neutral_atom_joins_the_sheet_eV": {"HSE06": 0.73, "r²SCAN+rVV10": 1.51, "rev-vdW-DF2": 1.16}, "charge_with_the_Fermi_level_at_mid_gap": {"HSE06": "+1", "screened hybrid": "+1", "r²SCAN+rVV10": "+1 or 0", "rev-vdW-DF2": "0"}, "charges_stable_within_the_gap": {"HSE06": [1, 0], "screened hybrid": [1, 0, -1]}, "charge_transition_levels": [{"transition": "(+1/0)", "from_the_vacuum_eV": {"HSE06": -4.86, "screened hybrid": -4.94, "r²SCAN+rVV10": -4.98, "rev-vdW-DF2": -5.16, "r²SCAN+rVV10 with spin–orbit coupling": -4.98}, "above_the_valence_band_eV": {"HSE06": 1.21, "screened hybrid": 1.4, "r²SCAN+rVV10": 0.9, "rev-vdW-DF2": 0.71, "r²SCAN+rVV10 with spin–orbit coupling": 0.83}, "below_the_conduction_band_eV": {"HSE06": 0.9, "screened hybrid": 1.2, "r²SCAN+rVV10": 0.77, "rev-vdW-DF2": 0.91, "r²SCAN+rVV10 with spin–orbit coupling": 0.76}}, {"transition": "(0/-1)", "from_the_vacuum_eV": {"HSE06": -3.88, "screened hybrid": -3.89, "r²SCAN+rVV10": -3.96, "rev-vdW-DF2": -4.25, "r²SCAN+rVV10 with spin–orbit coupling": -3.96}, "above_the_valence_band_eV": {"HSE06": 2.18, "screened hybrid": 2.45, "r²SCAN+rVV10": 1.92, "rev-vdW-DF2": 1.62, "r²SCAN+rVV10 with spin–orbit coupling": 1.86}, "below_the_conduction_band_eV": {"HSE06": -0.08, "screened hybrid": 0.15, "r²SCAN+rVV10": -0.25, "rev-vdW-DF2": 0.0, "r²SCAN+rVV10 with spin–orbit coupling": -0.26}}], "agreement_of_the_methods": "HSE06, r²SCAN+rVV10 and rev-vdW-DF2 agree on the sign of the formation energy from the elements, and span 0.27 eV, or 10% of the largest. HSE06, screened hybrid, r²SCAN+rVV10 and rev-vdW-DF2 disagree on its charge at mid-gap, though a level lies close to there. From the vacuum, the 4 functionals' (+1/0) levels span 0.30 eV, or 14% of HSE06's gap. From the vacuum, the 4 functionals' (0/-1) levels span 0.37 eV, or 18% of HSE06's gap.", "states": [{"charge": 1, "method": "HSE06", "net_spin_μB": 0, "structure": "One Cu lies 1.32 Å beyond the sheet's outer plane of atoms, in line with a site of Mo along the normal, with 3 Se at 2.35 Å and 1 Mo at 2.95 Å.", "Bader_charges_e": ["Cu +0.50"], "one_electron_levels_in_the_gap_eV": {"HSE06": ["1.74: empty, 44% on Mo, 28% on Cu, 19% on Se, 9% on S"], "r²SCAN+rVV10 with spin–orbit coupling": ["1.24 (×2): empty"]}, "charge_correction_eV": 0.82, "nearest_atoms": ["Cu 0.00 0.00 -2.97", "Se 0.00 1.96 -1.66", "Se 1.70 -0.98 -1.66", "Se -1.70 -0.98 -1.66", "Mo 0.00 0.00 -0.01"]}, {"charge": 0, "method": "HSE06", "net_spin_μB": 1, "structure": "One Cu lies 1.51 Å beyond the sheet's outer plane of atoms, in line with a site of Mo along the normal, with 3 Se at 2.42 Å and 1 Mo at 3.16 Å.", "largest_moments_μB": ["Mo 0.30", "Cu 0.29"], "Bader_charges_e": ["Cu +0.29"], "one_electron_levels_in_the_gap_eV": {"HSE06": ["1.39: up, filled, 44% on Mo, 28% on Cu, 19% on Se, 9% on S", "2.07: down, empty, 44% on Mo, 23% on Cu, 23% on Se, 10% on S"], "r²SCAN+rVV10 with spin–orbit coupling": ["1.15: filled"]}, "nearest_atoms": ["Cu 0.00 0.00 -3.14", "Se 0.00 1.91 -1.67", "Se 1.66 -0.96 -1.67", "Se -1.66 -0.96 -1.67", "Mo 0.00 0.00 0.01"], "next_states_found": [{"higher_by_eV": {"HSE06": 0.07}, "net_spin_μB": 1, "structure": "One Cu lies 1.74 Å beyond the sheet's outer plane of atoms, in a hollow, with 3 Se at 2.53 Å."}]}, {"charge": -1, "method": "HSE06", "net_spin_μB": 0, "structure": "One Cu lies 1.82 Å beyond the sheet's outer plane of atoms, in a hollow, with 3 Se at 2.55 Å.", "Bader_charges_e": ["Cu +0.07"], "one_electron_levels_in_the_gap_eV": {"HSE06": ["1.58: filled, 41% on Mo, 28% on Cu, 22% on Se, 9% on S"], "r²SCAN+rVV10 with spin–orbit coupling": ["1.27 (×2): filled"]}, "charge_correction_eV": 0.75, "nearest_atoms": ["Cu 0.00 0.00 -3.47", "Se -1.60 0.93 -1.71", "Se 0.00 -1.85 -1.71", "Se 1.61 0.93 -1.71", "Mo -1.59 -0.92 0.00", "Mo 0.00 1.84 0.00", "Mo 1.60 -0.92 0.00"], "next_states_found": [{"higher_by_eV": {"HSE06": 0.06}, "net_spin_μB": 0, "structure": "One Cu lies 1.73 Å beyond the sheet's outer plane of atoms, in line with a site of Mo along the normal, with 3 Se at 2.50 Å and 1 Mo at 3.39 Å."}]}], "lowest_neutral_shapes_of_the_search": [{"method": "r²SCAN+rVV10, roughly, in the small cell", "above_the_lowest_eV": 0.0, "net_spin_μB": 1, "structure": "One Cu lies 1.33 Å beyond the sheet's outer plane of atoms, in line with a site of Mo along the normal, with 3 Se at 2.34 Å and 1 Mo at 2.98 Å."}, {"method": "r²SCAN+rVV10, roughly, in the small cell", "above_the_lowest_eV": 0.15, "net_spin_μB": 1, "structure": "One Cu lies 1.55 Å beyond the sheet's outer plane of atoms, in a hollow, with 3 Se at 2.43 Å."}], "run_times": ["r²SCAN+rVV10 single point in our DFT code (48 atoms): 18 s on 4 vCPUs (AMD EPYC).", "r²SCAN+rVV10 rough relaxations of the search, up to eight in turn, in our DFT code, 15 runs (49 atoms): 260 to 6,966 s each on 4 vCPUs (AMD EPYC 9755).", "relaxations with a learned potential, and not DFT (49 atoms): 8 s on one shared H100.", "r²SCAN+rVV10 single point in our DFT code, 5 runs (108 to 109 atoms): 32 to 186 s each on 16 vCPUs (AMD EPYC, AMD EPYC 9755).", "r²SCAN+rVV10 relaxation in our DFT code, 9 runs (109 atoms): 89 to 322 s each on 16 vCPUs (AMD EPYC 9755, Intel Xeon 6975P-C).", "HSE06 single point in our DFT code (108 atoms): 18 s on one H200.", "HSE06 relaxation in our DFT code, 9 runs (109 atoms): 13 to 34 s each on one H100.", "HSE06 search for a lower electronic state in our DFT code, 5 runs (109 atoms): 38 to 88 s each on one H100.", "r²SCAN+rVV10 search for a lower electronic state in our DFT code, 4 runs (109 atoms): 533 to 711 s each on 16 vCPUs (AMD EPYC 9755).", "screened hybrid single point in our DFT code (108 atoms): 24 s on one H200.", "screened hybrid single point with a search for a lower electronic state in our DFT code, 3 runs (109 atoms): 37 to 91 s each on one H100.", "rev-vdW-DF2 single point in our DFT code (108 atoms): 30 s on 16 vCPUs (AMD EPYC).", "rev-vdW-DF2 relaxation with a search for a lower electronic state in our DFT code, 3 runs (109 atoms): 120 to 445 s each on 16 vCPUs (AMD EPYC 9755, Intel Xeon Platinum 8375C).", "r²SCAN+rVV10 spin–orbit single point in our DFT code (108 atoms): 14 s on one H200.", "r²SCAN+rVV10 spin–orbit single point with a search for a lower electronic state in our DFT code, 3 runs (109 atoms): 21 to 42 s each on one H100."]}